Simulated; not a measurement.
{"formula": "AlSb", "space_group": "P6_3mc", "property": "point defect", "of": {"defect": "C on Sb's site"}, "method": {"name": "HSE06 supercell at one k-point, with the atoms held where r²SCAN+rVV10 left them after a search in PBEsol, and corrected for its size", "program": "VASP 6.6.1, with our DFT code for the band gap and the permittivities, and pydefect 0.10.1 for the correction"}, "notes": ["Charges from +1 to −1 were calculated, in a supercell of 48 atoms whose images lie 11.2 Å apart. There, at one mean-value k-point, away from Γ, VASP relaxed ten defect structures with PBEsol, and then, with r²SCAN+rVV10, the best at each charge that the defect held. A relaxation stops, often at its first step in the second functional, once it is predicted to gain under 4 meV more in the first or 8 meV in the second, and that gain is counted. One that runs out of steps may have up to 50 meV left. The size correction (after Kumagai and Oba) uses a static permittivity of 11.1 to 11.7 by axis.", "Only the nearest neighbours are listed, so longer bonds may be left out.", "A shallow level's depth isn't the hybrid's own, since the model takes its mass and permittivity from the study in r²SCAN.", "The remaining notes are on the crystal's structure and ground state.", "The gap in r²SCAN+rVV10 is typically 20 to 30% too narrow, by our tests.", "With spin–orbit coupling a gap in r²SCAN+rVV10 is usually too narrow, so it needn't be nearer the real one than the gap without."], "caution": "Some of these results are doubtful; see the notes after them.", "structure": {"cell": {"a": 4.339, "c": 7.156}, "sites": [["Al", "2b", "1/3", "2/3", 0], ["Sb", "2b", "1/3", "2/3", 0.3736]], "relaxed_in": "r²SCAN+rVV10", "starting_structure": "a calculated one from the Materials Project"}, "values": {"host_band_gap_eV": 1.64, "stable_charges": [0, -1], "transition_levels": [{"charges": "0/-1", "above_valence_band_eV": 0.05, "below_conduction_band_eV": 1.59, "kind": "shallow acceptor"}]}, "ground_state": {"method": "r²SCAN+rVV10", "program": "our DFT code", "energy_above_hull_meV_per_atom": 7, "magnetic_order": "none"}, "notes_on_the_results": {"notes": ["VASP then ran HSE06 on two of the defect's structures and on the perfect cell, with the atoms held. Those are the states that were stable in r²SCAN or might become so, and the hybrid hasn't tested any other charge. The valence-band top is the perfect cell's highest level, moved by r²SCAN's step from its k-point to the true top, and the gap of 1.6 eV is HSE06's by our DFT code. These values leave out spin–orbit coupling, which narrows the ground state's gap by 0.22 eV.", "As the Fermi level rises through the gap, the defect's charge goes from 0 to −1. (0/−1) is shallow: no deeper state of its hole was found, and a hydrogen-like model with a calculated band mass of 0.5 free-electron masses binds it by roughly 0.054 eV. No positive state was found to be stable in the gap.", "Counting from the valence-band top, the study from r²SCAN+rVV10's energies, in the same gap, has (0/−1) shallow, about 0.054 eV from the valence-band top by a hydrogen-like model.", "At a charge of −1, it has 4 Al at 2.04 Å, where Sb had 4 Al at 2.67 Å.", "In HSE06 some of the charge is in a band at a charge of 0, so that state is left out.", "These further numbers aren't settled. A state at a charge of 0 isn't counted, since some of the charge is in a band. If it is counted, then by HSE06's own states, at 0 and −1, (0/−1) lies 0.03 eV above the valence-band top. The energy of so spread a hole depends on the cell. At its one k-point, the perfect crystal's highest filled level lies 0.32 eV below the valence-band top, and the hole gains up to 0.09 eV by exchange with itself.", "The remaining notes are on the crystal's structure and ground state.", "The crystal lies 7 meV per atom above another structure of this formula, a measured one (COD 9008832) in space group F-43m."], "on_the_method": {"known_error": "Only two deep acceptors' levels were checked, which were 0.06 and 0.13 eV deeper than measured."}}, "run_times": {"this_property": ["Our DFT code, r²SCAN single point, 2 runs (4 atoms): 5 s (108 k-points) and 6 s (486 k-points) on 4 vCPUs (AMD EPYC).", "Our DFT code, r²SCAN single point with band energies, 3 runs (4 atoms): from 5 s (108 k-points, bands at 23 k-points) to 9 s (196 k-points, bands at 4 k-points) on 4 vCPUs, summing to 22 s.", "Our DFT code, HSE06 single point with band energies (4 atoms, 144 k-points, bands at 1 k-point): 10 s on 16 vCPUs (AMD EPYC).", "Our DFT code, r²SCAN DFPT Γ-point phonons, permittivity and Born charges with their ground state (4 atoms, 245 k-points, 600-point k-mesh for the density and further k-points of its own for the field's response): 1.9 min on 4 vCPUs (Intel Xeon).", "pydefect, finite-size charge corrections, 10 runs: 1 to 4 s each on 4 vCPUs, summing to 22 s.", "Its runs, timed or not, include those on the perfect crystal, and the semilocal search for the defect's structures."]}}